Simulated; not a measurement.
{"formula": "Ta2S3", "space_group": "P2_1/m", "property": "optical response and colour of a metal", "method": {"name": "r²SCAN", "program": "dft", "known_error": "In our tests on 21 metals, its reflectance near 633 nm missed the measured one by 4 percentage points in the median, but by 19 to 28 in copper, TiN and AuAl₂, and in an earlier test by 38 in VN."}, "notes": ["The spectrum is that of independent particles, without local fields or spin–orbit coupling. The free electrons' damping isn't calculated, but taken as 0.1 eV. The transitions between bands are smeared by 0.1 eV, and their lifetimes, which would smooth peaks and dips, are left out.", "A reflectance is a flat surface's at normal incidence, and the colour is that of its mirror reflection in daylight. They and ε are means over polarisations. The film is free-standing and has that mean ε, and the sunlight is AM1.5G. The sphere is far smaller than the wavelength, and a value for a range is a mean over photon energy.", "The lowest plasmon is taken as the first energy at which ε₁ rises through zero with an ε₂ under 2, or under 5 if that zero is sharp. The strongest peak of energy loss can lie far higher. Over 8 eV ε₁ often grazes zero, so the plasmon can be many eV wide, and another zero could have counted. Its energy hasn't been tested against measurement."], "structure": {"cell": {"a": 6.217, "b": 3.326, "c": 8.853, "beta": 102.96}, "sites": [["Ta", "2e", 0.1191, 0.25, 0.1373], ["Ta", "2e", 0.3159, 0.25, 0.5072], ["S", "2e", 0.5212, 0.25, 0.3002], ["S", "2e", 0.736, 0.25, 0.0137], ["S", "2e", 0.9648, 0.25, 0.6556]], "relaxed_in": "r²SCAN", "starting_structure": "a calculated one, made by putting other elements into a structure from the Materials Project or the Crystallography Open Database and relaxing it with the learned potential PET-OMat"}, "values": {"unscreened_plasma_energy_of_free_electrons_eV": 2.3, "least_unscreened_plasma_energy_over_polarisations_eV": 1.19, "polarisation_of_plasmon_and_onset": "in the direction in which the crystal conducts best", "lowest_plasmon_eV": 21.48, "interband_onset_eV": null, "reflectance_percent": {"450 nm": 36, "550 nm": 35, "633 nm": 34, "650 nm": 33}, "permittivity_at_633_nm": {"ε1": 8.2, "ε2": 6.8}, "interband_ε2": {"0.5 eV": 33, "0.75 eV": 22, "1 eV": 16, "1.25 eV": 14, "1.5 eV": 9.0, "2 eV": 7.1, "3 eV": 10, "5 eV": 8.2}, "colour_CIELAB": {"L*": 66, "a*": 1, "b*": -2, "C*": 2}, "sunlight_absorbed_by_an_opaque_piece_percent": 59, "daylight_through_a_10_nm_film_percent": 43, "width_of_hyperbolic_range_eV": 0.0, "absorption_of_a_small_sphere_in_water_um2_per_um3": {"400 to 700 nm": 12, "700 to 1350 nm": 7.2}, "mean_interband_ε2_from_800_to_2500_nm": 17}, "ground_state": {"method": "r²SCAN", "program": "dft", "energy_above_hull_meV_per_atom": 64, "magnetic_order": "none"}, "notes_on_the_results": {"notes": ["The DFT code found the electrons' ground state again for the spectrum, with its own PAW datasets, at the structure that an earlier build had relaxed. The spectrum's ε₁ includes, at each photon energy, the part from the empty bands above those that are summed, and from the atoms' cores where their datasets allow that.", "The free electrons' plasma energy is 2.30 eV (3.2 along b, 2.1 at 46° from c and 1.2 at 33° from a). The plasmon is given for light polarised in the direction in which the crystal conducts best. That polarisation's ε₁ first rises through zero at 1.80 eV, but with an ε₂ of 7.2 that is too damped to count as a plasmon. The lowest zero that is sharp, or has little loss, is the plasmon at 21.48 eV.", "Up to 8 eV, the mean ε₂ of the transitions between bands has local peaks of 10 at 3.0 eV and 9.8 at 6.8 eV. For light polarised in the direction in which the crystal conducts best, the ε₂ of the transitions between bands is already over 1 at 0.3 eV, the lowest energy that is looked at, so no onset is given. A clear window, in which it stays under 1 just above the plasmon, is looked for only where the plasmon lies under 5 eV.", "Between 0.5 and 5 eV, a small sphere of it in water absorbs with its most prominent peak at 1.72 eV, where its cross-section for each volume is 12 μm² per μm³ and ε is −1.7 + 7.7i for the polarisation that absorbs most. By 5 eV that cross-section has risen further, to 31. The sphere's plasmon needs ε₁ near −3.5 and a small ε₂.", "From 0.33 eV to 1.80 eV, ε₁ is negative for one polarisation and positive for another, and that is the widest of several such stretches. But to count as hyperbolic it has to be larger in size than ε₂ in both, and no such range is 0.05 eV wide. Within that stretch it comes nearest at 0.81 eV, where ε is −19 + 31i along b and 9.4 + 15i at 12° from c.", "The remaining notes are on the crystal's structure and ground state.", "The crystal lies 64 meV per atom above another structure of this formula, one built by analogy with a form of Ta₃NbS₆, in space group P6_322."]}, "run_times": {"this_property": ["r²SCAN single point with independent-particle optics (10 atoms, 336 k-points, 74 empty bands, k·p interpolation between 168 of the k-points): 32 s on 16 vCPUs (Intel Xeon)."]}}